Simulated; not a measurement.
{"material": "Pm-3m FeRh(110) on Pm-3m ScF₃(110)", "family": "metals on semiconductors and insulators", "design": {"substrate": "ScF3", "film": "FeRh", "fit": 1}, "method": "One abrupt interface between two stoichiometric slabs in vacuum, at 0 K, with the film strained to the substrate. Indices are on the axes of each space group's standard setting. Each crystal was relaxed beforehand in r²SCAN+rVV10 in VASP. The learned potential PET-MAD ranked its faces and endings, and with D3 chose the arrangement, and but for magnetic metals and some other magnets set the film's thinning and inner displacements and each slab's far face, which DFT holds as they are. r²SCAN+rVV10 in our DFT code (PAW, 480 eV, dipole correction) relaxed up to 6 Å on each side of the interface, and the same atoms of each slab alone, for up to three pairs of endings. The values are those of the pair with the highest work of separation less the cost of its two cuts, which is the potential's less what the bare slabs gain in DFT. Band edges are those of the unstrained bulk crystals in HSE06, plus any spin–orbit shift from r²SCAN in VASP, lined up by the atoms' potentials in each slab's middle, and followed to the interface along any field there.", "check_against_measurements": {"summary": "The barriers were compared with published measurements on 249 pairs, whatever face was measured and with a pair's two barriers related by its measured gap, and were 0.45 eV off for electrons and 0.53 for holes (root mean square), with the largest misses on wide gaps. Their differences between two substrates under one metal beat predicting none, though for electrons only narrowly without the gaps of over 5 eV, but those between two metals on one substrate didn't: they were 0.44 eV off against 0.38, though 70% of those measured at 0.2 eV or more had the right sign. The works were compared with those of 62 pairs, mostly from liquid drops on ceramics or glass and then raised by 28% (the median by which the solid metals' calculated surface energies exceed their liquids' measured surface tensions), and were 0.76 J/m² too high on average, most of all on nitrides, SiC and diamond, and their differences were worse than predicting none (1.04 against 0.54 J/m²). The dipole is unchecked. Where two metals' barriers were calculated to differ by 0.65 eV or more, the measured difference was typically a third of that, so a ranking of metals is the calculation's, and may not hold in real contacts. The 25 electron barriers that were calculated at 0.6 eV or less, with 1.5 eV or more for holes, were 0.5 eV too low on average. About a fifth of the library was added after this comparison: most of its magnets, ordered alloys and semimetals, every crystal of over 24 atoms, and those with Pr, Nd or a noble gas. Eleven electron barriers with those metals, seven of them Cr's, were then 0.77 eV off, or 0.43 without Cr on BN, which was 2.2 eV too low. Three more were stopped unfinished.", "properties": {"electron barrier": {"bar": "missed, with an error in a change of substrate of 0.63 eV, against a bar of 0.40 and 1.31 for predicting no change", "least_change_taken_as_resolved": "0.65 eV"}, "hole barrier": {"bar": "missed, with an error in a change of substrate of 0.80 eV, against a bar of 0.40 and 1.71 for predicting no change", "least_change_taken_as_resolved": "0.8 eV"}}, "failed": {"a barrier's change between two metals on one substrate": "an error of 0.44 eV, against a bar of 0.40 and 0.38 for predicting no change", "work of separation": "an error in a change of 1.04 J/m², against a bar of 0.45 and 0.54 for predicting no change"}}, "known_limit": "An outer plane is only partly filled on ScF₃(110) (which keeps F of a plane of F₂). Such a face's bare levels may be far from a real surface's, and so may the line-up where the crystals hardly bond. Against measurements of liquid metals on crystals with a gap, this method's works of separation did worse than predicting no change. They are those of ideal, clean faces, and can be many times the measured ones, above all on diamond, SiC and nitrides.", "warnings": ["r²SCAN often makes a magnetic metal's moments too large, as it may FeRh's.", "Nothing tests whether the two crystals would react, or whether this interface could be grown. Other faces, endings or oxygen contents can give very different values."], "caution": "Some of these results are doubtful; see the notes after them.", "substrate": {"formula": "ScF3", "space_group": "Pm-3m", "lattice_lengths_A": [4.032, 4.032, 4.032], "face": "(110)", "cells_in_the_ending": 1, "outer_planes_before_relaxing": "F, ScF at 1.4 Å, F₂ at 2.9 Å", "hse06_gap_eV": 8.79, "r2scan_rvv10_gap_without_spin_orbit_coupling_eV": 6.98, "spin_orbit_coupling_included": false, "bare_ionisation_energy_eV": 12.64, "bare_electron_affinity_eV": 3.85}, "film": {"formula": "FeRh", "space_group": "Pm-3m", "lattice_lengths_A": [2.984, 2.984, 2.984], "face": "(110)", "cells_in_the_ending": 1, "outer_planes_before_relaxing": "FeRh, FeRh at 2.1 Å", "note": "The lattice lengths are the unstrained crystal's, and the bare levels the strained film's.", "bare_work_function_eV": 5.04}, "fit": "2 cells of FeRh(110) on 1 of ScF₃(110), with [1-10] along [001], in 23.0 Å² and 52 atoms; the film is strained by −4.5% and −4.5% in the plane and +4.9% along its normal", "values": {"electron_barrier_eV": 2.86, "hole_barrier_eV": 5.93, "work_of_separation_J_per_m2": 0.78, "shortest_distance_across_A": 1.97, "interface_dipole_eV": -1.68}, "standard_errors": {}, "definitions": {"electron_barrier_eV": "The substrate's conduction edge less the Fermi level.", "hole_barrier_eV": "The Fermi level less the substrate's valence edge.", "work_of_separation_J_per_m2": "The energy to part the interface into two relaxed slabs, with the film still strained.", "shortest_distance_across_A": "The shortest distance between an atom of the substrate and one of the film.", "interface_dipole_eV": "How far joining raises the film's levels against the substrate's, from where a common vacuum level puts them."}, "search": ["the learned potential PET-MAD, with D3's dispersion, relaxed 32 placings, and has a work of separation of 0.96 J/m² for this one", "ScF₃ ends, before relaxing and in one cell of its face, in F, ScF at 1.4 Å, F₂ at 2.9 Å", "FeRh ends, before relaxing and in one cell of its face, in FeRh, FeRh at 2.1 Å", "the potential has no spin, and was given V in place of Fe", "in the search, magnetic FeRh kept its bulk's structure throughout"], "other_endings": [], "bonding": "shortest distance across 1.97 Å (Fe–F, the film's atom first); contacts within 1.17 times their covalent radii and 0.7 Å of both atoms' shortest: Fe–F 8.7 per nm² at 1.97–2.12 Å, Rh–Sc 4.4 per nm² at 2.76 Å", "magnetism": ["bulk FeRh is ferromagnetic, with 3.4 µB on Fe and 1.1 µB on Rh and 4.4 µB for each formula unit, which came lowest from 4 collinear starts in VASP's r²SCAN before it was relaxed, by 55 meV for each magnetic atom; longer and non-collinear orders weren't tried, and the real crystal's may differ", "in our DFT code's spheres, which differ from VASP's, its magnetic atoms nearest the interface have 3.3 µB on Fe, against 3.4 µB on Fe at the bare face; inside the slab they have 3.4 µB on Fe", "with spins started as in the bulk, the joined cell has 51.8 µB, and its parts 51.8"], "moments_of_the_structures_atoms_bohr_magnetons": [0.0, 0.0, -0.0, -0.0, -0.0, 0.0, -0.0, -0.0, -0.0, 0.0, -0.0, -0.0, -0.0, 0.0, -0.0, -0.0, -0.0, -0.0, 0.0, -0.0, 0.0, -0.0, 0.0, -0.0, -0.0, -0.04, 0.03, 0.05, 3.39, 0.98, 3.37, 1.07, 3.36, 1.07, 3.36, 1.09, 3.36, 1.04, 3.31, 0.82, 3.39, 0.98, 3.37, 1.08, 3.36, 1.07, 3.36, 1.1, 3.34, 1.05, 3.27, 0.95], "structure": {"cell_A": [[4.032, 0.0, 0.0], [0.0, 5.701, 0.0], [0.0, 0.0, 46.08]], "symbols": "F Sc F F F Sc F F F Sc F F F Sc F F F Sc F F F Sc F F F Sc F F Fe Rh Fe Rh Fe Rh Fe Rh Fe Rh Fe Rh Fe Rh Fe Rh Fe Rh Fe Rh Fe Rh Fe Rh", "substrate_atoms": 28, "positions_from_the_learned_potential_A": [[4.03, 0.72, 6.95], [0.01, 0.01, 8.64], [2.02, 5.47, 8.67], [4.03, 4.08, 9.87], [0.0, 1.38, 10.04], [0.0, 2.85, 11.43], [2.02, 2.85, 11.45], [0.0, 1.43, 12.84], [0.0, 4.28, 12.84], [0.0, 0.0, 14.27], [2.02, 0.0, 14.27], [0.0, 4.28, 15.69], [0.0, 1.43, 15.69], [0.0, 2.85, 17.12], [2.02, 2.85, 17.12], [0.0, 1.43, 18.55], [0.0, 4.28, 18.55], [0.0, 0.0, 19.97], [2.02, 0.0, 19.97], [0.0, 4.28, 21.4], [0.0, 1.43, 21.4], [0.01, 2.85, 22.79], [2.03, 2.86, 22.86], [0.11, 1.35, 24.17], [3.92, 4.22, 24.28], [3.63, 0.03, 25.57], [1.86, 4.77, 25.97], [2.24, 1.55, 26.08], [0.04, 4.57, 39.13], [2.05, 0.29, 39.13], [2.05, 4.57, 36.92], [0.04, 0.29, 36.92], [0.04, 4.57, 34.7], [2.05, 0.29, 34.7], [2.05, 4.57, 32.49], [0.04, 0.29, 32.49], [0.04, 4.57, 30.28], [2.05, 0.29, 30.28], [2.05, 4.57, 28.06], [0.04, 0.29, 28.06], [0.04, 1.72, 39.13], [2.05, 3.14, 39.13], [2.05, 1.72, 36.92], [0.04, 3.14, 36.92], [0.04, 1.72, 34.7], [2.05, 3.14, 34.7], [2.05, 1.72, 32.49], [0.04, 3.14, 32.49], [0.04, 1.72, 30.28], [2.05, 3.14, 30.28], [2.05, 1.72, 28.06], [0.04, 3.14, 28.06]], "relaxed_positions_A": [[4.03, 0.72, 6.95], [0.01, 0.01, 8.64], [2.02, 5.47, 8.67], [4.03, 4.08, 9.87], [0.0, 1.38, 10.04], [0.0, 2.85, 11.43], [2.02, 2.85, 11.45], [0.0, 1.43, 12.84], [0.0, 4.28, 12.84], [0.0, 0.0, 14.27], [2.02, 0.0, 14.27], [0.0, 4.28, 15.69], [0.0, 1.43, 15.69], [0.0, 2.85, 17.12], [2.02, 2.85, 17.12], [0.0, 1.43, 18.55], [0.0, 4.28, 18.55], [0.0, 0.0, 19.97], [2.02, 0.0, 19.97], [0.0, 4.28, 21.4], [0.0, 1.43, 21.4], [0.02, 2.85, 22.82], [2.03, 2.86, 22.78], [0.23, 1.27, 24.09], [3.85, 4.22, 24.27], [3.69, 0.07, 25.56], [1.78, 4.95, 25.79], [2.42, 1.67, 25.84], [-0.07, 4.64, 39.08], [1.95, 0.36, 39.08], [1.95, 4.64, 36.87], [-0.07, 0.36, 36.87], [-0.07, 4.64, 34.66], [1.95, 0.36, 34.66], [1.95, 4.64, 32.46], [-0.07, 0.36, 32.49], [-0.07, 4.63, 30.32], [1.95, 0.37, 30.3], [1.93, 4.64, 27.88], [-0.06, 0.37, 28.29], [-0.07, 1.79, 39.08], [1.95, 3.21, 39.08], [1.95, 1.79, 36.87], [-0.07, 3.21, 36.87], [-0.07, 1.79, 34.66], [1.95, 3.21, 34.66], [1.95, 1.79, 32.46], [-0.07, 3.21, 32.5], [-0.07, 1.8, 30.33], [1.95, 3.21, 30.3], [1.97, 1.82, 27.76], [-0.06, 3.22, 28.29]], "largest_force_eV_per_A": 0.061}, "notes_on_the_results": {"warnings": ["Real FeRh is ferromagnetic only above about 370 K, and an antiferromagnet below that (Barton et al., Sci. Rep. 7, 44397).", "The joined cell has rearranged, moving an atom of F in ScF₃ by 2.1 Å, and another search could end elsewhere."]}, "run_times": ["structure search with the learned potential PET-MAD and D3 (52 atoms): 117 s on 16 vCPUs (AMD EPYC).", "r²SCAN+rVV10 potentials and edges of a bulk crystal in our DFT code (4 atoms): 6 s on 16 vCPUs (AMD EPYC).", "HSE06 band edges of a bulk crystal in our DFT code (4 atoms): 5 s on 16 vCPUs (AMD EPYC).", "r²SCAN+rVV10 relaxation of a slab in our DFT code, 3 runs (24 to 52 atoms): 33 to 1,042 s each on 16 vCPUs (AMD EPYC, Intel Xeon).", "r²SCAN+rVV10 single point of a slab in our DFT code, 3 runs (24 to 52 atoms): 32 to 163 s each on 16 vCPUs (AMD EPYC, Intel Xeon)."]}